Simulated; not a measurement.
{"formula": "Sc2Se3", "space_group": "P-3m1", "property": "one free layer's structure and bands, and the energy to peel it off the crystal", "method": {"name": "r²SCAN+rVV10, with HSE06 for the gap that is marked so", "program": "dft", "known_error": "In our tests its exfoliation energies lay within the wide scatter of measurements for three crystals and 35% under the one measurement for a fourth, the gaps of 11 monolayers were on average a fifth narrower than tunnelling spectra give on a substrate (which itself narrows them), and the ionisation energies of three dichalcogenides were within 0.15 eV of the usual values on a substrate, so that with the narrow gaps their affinities came out 0.4 to 0.6 eV too large, while wide-gap BN's ionisation energy was 1.5 eV too small. Those tests were all without HSE06."}, "notes": ["The layer's values leave out spin–orbit coupling.", "The shortest contact between the crystal's layers is Se–Se.", "The layer was relaxed with about 14 Å of vacuum between its images, keeping its symmetry, and wasn't tested for distortions or unstable vibrations. Its cell is converged to about 0.3% by its stress, with any steps made between relaxations in fixed cells.", "The space group and the ground state are the bulk crystal's, as are the sizes of the errors in the later notes, though their warnings about the method hold for the layer too.", "The remaining notes are on the crystal's structure and ground state.", "The gap in r²SCAN+rVV10 is typically 20 to 30% too narrow, by our tests."], "caution": "Some of these results are doubtful; see the notes after them.", "structure": {"free_layer": {"layer_group_in_its_standard_setting": "p-3m1", "cell": {"a": 3.86, "b": 3.86, "gamma": 120.0}, "columns": ["element", "x", "y", "height_Å"], "atoms": [["Sc", 0.3333, 0.6667, -1.777], ["Sc", 0.6667, 0.3333, 1.777], ["Se", 0.6667, 0.3333, -3.109], ["Se", 0.0, 0.0, 0.0], ["Se", 0.3333, 0.6667, 3.109]], "relaxed_in": "r²SCAN+rVV10"}, "bulk_crystal": {"cell": {"a": 3.86, "c": 9.491}, "sites": [["Sc", "2d", "1/3", "2/3", 0.1869], ["Se", "1a", 0, 0, 0], ["Se", "2d", "1/3", "2/3", 0.6725]], "relaxed_in": "r²SCAN+rVV10", "starting_structure": "a calculated one from the Alexandria database"}}, "values": {"exfoliation_energy_meV_per_Å2": 15.8, "exfoliation_energy_meV_per_atom": 41, "exfoliation_energy_from_a_better_stacking_meV_per_Å2": 17.7, "layer_band_gap_eV": 1.79, "layer_gap_is_direct": false, "layer_least_direct_gap_eV": 2.28, "layer_valence_top_at": "Γ", "layer_conduction_bottom_at": "M", "layer_band_gap_hse06_eV": 2.31, "layer_ionisation_energy_eV": 6.68, "layer_electron_affinity_eV": 4.89, "layer_magnetic_order": "none", "layer_thickness_between_outermost_nuclei_Å": 6.22, "layer_strain_when_freed_percent": 0.0, "layer_spacing_in_the_crystal_Å": 9.49, "shortest_contact_between_layers_Å": 3.96}, "ground_state": {"method": "r²SCAN+rVV10", "program": "dft", "energy_above_hull_meV_per_atom": 73, "magnetic_order": "none"}, "notes_on_the_results": {"notes": ["By an estimate from runs of rigid layers, the crystal would gain 1.9 meV/Å² by sliding its layers to another stacking.", "Where the edges lie is less sure than the gap, since other valleys may come close.", "In HSE06, by the DFT code, at the same positions and without spin–orbit coupling, the layer's gap is 2.31 eV, indirect by 0.67 eV. The crystal's gap in HSE06 is 1.95 eV.", "The remaining notes are on the crystal's structure and ground state.", "The crystal lies 73 meV per atom above another structure of this formula, one from the Materials Project in space group Fddd."]}, "run_times": {"this_property": ["r²SCAN+rVV10 single point, 7 runs (5 atoms): from 4 s to 6 s (both of those: 108 k-points) on 4 vCPUs (AMD EPYC), summing to 35 s.", "r²SCAN+rVV10 relaxation in a fixed cell (5 atoms, 36 k-points, cell with vacuum, 3 steps): 6 s on 4 vCPUs (AMD EPYC).", "r²SCAN+rVV10 single point with band energies, 2 runs (5 atoms, 36 k-points, cell with vacuum): 7 s (bands at 45 k-points) and 9 s (bands at 42 k-points) on 4 vCPUs (AMD EPYC).", "HSE06 single point with band energies, 2 runs (5 atoms): 11 s (36 k-points, bands at 5 k-points, cell with vacuum) and 20 s (144 k-points, bands at 2 k-points) on 16 vCPUs (AMD EPYC).", "Together these used 12 vCPU-minutes."]}}